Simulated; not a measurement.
{"formula": "YPSe3S", "space_group": "P-1", "property": "refractive index and optical absorption", "method": {"name": "r²SCAN+rVV10 by independent particles, moved to HSE06's gap, without excitons, local fields, phonons or spin–orbit coupling", "program": "dft", "known_error": "In our tests on 54 crystals with direct gaps over 1.2 eV, it missed the refractive index measured below the gap by 3% on average, while Abbe numbers were about a quarter too high, and absorption near the edge was often only half the measured."}, "notes": ["Local fields would lower the index and the absorption most for light polarised perpendicular to its layers. In our tests on four layered semiconductors, that index less the one within the layers was 0.2 to 0.6 too high, so a large birefringence may be half the real one, and a small one many times too small or of the wrong sign.", "The onsets share the error of HSE06's gap. In our tests on 150 semiconductors to which it gave 1 to 4 eV, HSE06 missed the measured gap by 0.3 eV on average, and was up to about 1 eV too narrow in ionic ones.", "Coordinates of k are in the reciprocal axes of the conventional cell.", "The remaining notes are on the crystal's structure and ground state.", "The gap in r²SCAN+rVV10 is typically 20 to 30% too narrow, by our tests."], "structure": {"cell": {"a": 6.57, "b": 6.746, "c": 7.033, "alpha": 87.66, "beta": 87.79, "gamma": 84.62}, "sites": [["Y", "2i", 0.2059, 0.2075, 0.0619], ["P", "2i", 0.2987, 0.7579, 0.7956], ["Se", "2i", 0.104, 0.5129, 0.7518], ["Se", "2i", 0.3791, 0.7676, 0.1005], ["Se", "2i", 0.4315, 0.2573, 0.3902], ["S", "2i", 0.0945, 0.0055, 0.7461]], "relaxed_in": "r²SCAN+rVV10", "starting_structure": "a calculated one from the Open Quantum Materials Database"}, "values": {"refractive_index_at_long_wavelengths": 2.49, "electronic_permittivity": 6.2, "refractive_index_at_589_nm": 2.67, "refractive_index_at_589_nm_by_polarisation": {"at 45° from c": 2.56, "at 42° from b": 2.66, "at 9° from a": 2.78}, "birefringence_at_long_wavelengths": 0.188, "birefringence_at_589_nm": 0.219, "abbe_number": null, "onset_of_direct_absorption_at_1_per_μm_eV": 2.79, "onset_above_band_gap_eV": 0.62, "onset_of_direct_absorption_at_10_per_μm_eV": 3.34, "direct_absorption_at_589_nm_per_μm": 0, "efficiency_of_an_ideal_solar_cell_0.5_μm_thick_by_direct_absorption_percent": 10.6}, "ground_state": {"method": "r²SCAN+rVV10", "program": "dft", "energy_above_hull_meV_per_atom": 1, "magnetic_order": "none"}, "notes_on_the_results": {"notes": ["Every transition is moved up by 0.56 eV, which makes the least direct gap 2.21 eV, as in HSE06. The band gap in HSE06 is 2.17 eV, and without phonons nothing is absorbed between the two.", "The transition across r²SCAN+rVV10's least direct gap, at a point near k = (0.13, 0.02, 0.36), is weak: its Kane energy 2|p|²/m is 0.07 eV, as a mean over polarisations. The first transition at that point whose mean Kane energy is 1 eV or more lies 2.37 eV higher.", "Direct absorption that is under 1 per μm, but can still matter in a thick piece, begins at the least direct gap of 2.21 eV.", "Some polarisation reaches 1 per μm at 2.26 eV, and at 2.96 eV all of them do, a spread of 0.69 eV. The first polarisation lies at 43° from c and the last at 35° from c, 78° apart. In between, the strongest absorption falls back to 1.6 per μm, at 2.69 eV.", "Up to 9 eV, the mean ε₂, smoothed, has peaks of 8.2 at 5.0 eV and 8.4 at 6.9 eV.", "The mean index rises by 0.1511 from 656 to 486 nm, for an Abbe number of 11.0, which doesn't count, since the crystal absorbs at or near those wavelengths.", "Sunlight (AM1.5G) offers 11.1 mA/cm² above the band gap of 2.17 eV, of which a film 500 nm thick on a mirror, with no reflection at its front, absorbs 6.2. With only the radiative loss of a perfect absorber with that gap, a film's efficiency would be 10.6%."]}, "run_times": {"this_property": ["HSE06 single point with band energies (12 atoms, 36 k-points, bands at 8 k-points): 34 s on 16 vCPUs (AMD EPYC).", "r²SCAN+rVV10 single point with independent-particle optics, 2 runs (12 atoms, 60 k-points): 17 s (1 k-point for the optics, 32 empty bands) and 3.7 min (67 empty bands) on 16 vCPUs (AMD EPYC).", "Together these used 72 vCPU-minutes."]}}